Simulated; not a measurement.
{"formula": "ScIn", "space_group": "P4/mmm", "property": "magnetic ground state among collinear orders", "method": {"name": "r²SCAN", "program": "dft", "known_error": "On metals with no moment on V to Ni or in an f shell in our tests, it told rightly whether a magnet has a net moment or is an antiferromagnet in 4 of 7, gave moments to 7 of 18 that have no magnetic order, and made weak magnets' moments several times too large. Its competing phases and elements may have used any of our builds. Put on one zero, their energies agreed within 0.13 meV per atom in nine of ten, but about one magnetic run in fifty ended in another state."}, "notes": ["The moments are spins alone, and a site's is that within a sphere whose radius is about 0.4 of its atom's shortest bond."], "caution": "Some of these results are doubtful; see the notes after them.", "structure": {"cell": {"a": 3.197, "c": 4.359}, "sites": [["Sc", "1a", 0, 0, 0], ["In", "1d", 0.5, 0.5, 0.5]], "relaxed_in": "r²SCAN", "starting_structure": "a calculated one from the Open Quantum Materials Database"}, "values": {"magnetic_order": "antiferromagnetic", "kind_of_order_is_decided_in_this_method": true, "net_moment_μB_per_formula_unit": 0.0, "site_moments_μB": {"Sc": [0.4, -0.4]}, "list_of_orders": [{"order": "the ground state's order (spins opposed in 1/3 of the Sc–Sc pairs at 3.55 Å)", "energy_meV_per_magnetic_atom": -4.1}, {"order": "no moments", "energy_meV_per_magnetic_atom": 0}]}, "ground_state": {"method": "r²SCAN", "program": "dft", "energy_above_hull_meV_per_atom": 0}, "notes_on_the_results": {"notes": ["By their coarse meshes of k-points, the list's energies can be several meV off.", "The crystal's relaxation began in space group Pm-3m with 2 atoms in the primitive cell, and didn't keep that symmetry.", "Learned potentials relaxed some other structures of this formula and put them higher, and DFT didn't calculate them, so one may still be lower.", "Spins are parallel out to 3.20 Å, and opposed in all of the Sc–Sc pairs at 4.36 Å and in none at 4.52 Å. The spins form alternating (001) layers, 4.4 Å apart. In the usual cubic axes of the undistorted crystal, they are (100) layers. Only some starts reach its moments, and DFT often gives such a metal moments that the real one lacks, so this one's may not be real.", "This is the lowest state found from seven collinear starts. The list's distances and energies, per Sc, are from rougher runs with fewer k-points, on the structure to which parallel spins first relaxed. With the two compared states relaxed and with the full k-points, this state lies 49 meV per Sc below the state without moments.", "This order ends lower than in the list, after a relaxation that strains the crystal by up to 20.6%.", "The state without moments gains 49 meV per Sc by a distortion that changes the crystal's symmetry, to which an opposed order led, and the comparison allows for that."]}}